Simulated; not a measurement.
{"formula": "Ge3Si13", "space_group": "P1", "property": "surface energy and band edges", "of": {"face": "(-2 1 1)", "terminations": ["GeSi7, with Ge2Si6 at 0.79 Å beneath it as cut", "Ge2Si6, with GeSi7 at 0.79 Å beneath it as cut"]}, "method": {"name": "r²SCAN on a slab, with HSE06 for the band edges that are marked so", "program": "dft", "known_error": "In our tests on ten faces, ionisation energies were on average 0.4 eV off in HSE06 and 0.8 in r²SCAN, and up to 1.1 and 1.7 too low (MgO), and seven faces' affinities 0.3 and 0.4 eV off on average, and up to 0.9 and 1.2; the surface energy is untested."}, "notes": ["The band edges given are the crystal's own.", "Broken Ge–Si and Si–Si bonds may be left dangling, and a face that rebonds can have a far lower energy and other band edges.", "The surface stress is rough: in our test on one face of a metal, it went from 0.8 to 1.9 N/m with the mesh and the thickness.", "The cut breaks 4.8 Si–Si (2.35 to 2.37 Å) and 2.9 Ge–Si (2.39 to 2.40 Å) bonds per nm², for the two new faces together.", "The slab's two sides differ, so its energy and stress are their means, and any pair of numbers is in the order of the terminations.", "The slab is bare and stoichiometric. A learned potential (PET-OMat) chose its cut and starting positions, from which r²SCAN relaxed it, with its middle held. A reconstruction may have been missed."], "caution": "Some of these results are doubtful; see the notes after them.", "values": {"mean_surface_energy_J_per_m2": 1.58, "ionisation_energy_eV": [5.13, 5.03], "electron_affinity_eV": [4.39, 4.29], "ionisation_energy_hse06_eV": [5.34, 5.2], "electron_affinity_hse06_eV": [4.25, 4.11], "work_function_eV": [4.92, 4.82], "mean_tensile_surface_stress_averaged_over_directions_N_per_m": 0.4, "outer_atoms_move_out_from_slab_middle_A": [{"Si": {"least": -0.61, "greatest": 0.39}, "Ge": 0.46}, {"Si": {"least": -0.55, "greatest": 0.4}, "Ge": {"least": -0.43, "greatest": 0.5}}]}, "structure": {"cell": {"a": 6.714, "b": 8.667, "c": 12.257, "alpha": 106.43, "beta": 90, "gamma": 104.97}, "sites": [["Ge", "1a", 0, 0, 0], ["Ge", "1a", 0.0032, 0.497, 0.2536], ["Ge", "1a", 0.1283, 0.8701, 0.1274], ["Ge", "1a", 0.1905, 0.0639, 0.3193], ["Ge", "1a", 0.3793, 0.6246, 0.8759], ["Ge", "1a", 0.8143, 0.4341, 0.9385], ["Si", "1a", 0.0653, 0.1853, 0.6891], ["Si", "1a", 0.0655, 0.6875, 0.4431], ["Si", "1a", 0.13, 0.3708, 0.8758], ["Si", "1a", 0.1901, 0.5599, 0.5647], ["Si", "1a", 0.2516, 0.7503, 0.7496], ["Si", "1a", 0.2558, 0.2512, 0.0017], ["Si", "1a", 0.3173, 0.9346, 0.4436], ["Si", "1a", 0.3197, 0.4359, 0.189], ["Si", "1a", 0.3789, 0.1247, 0.6286], ["Si", "1a", 0.4431, 0.3147, 0.3156], ["Si", "1a", 0.4449, 0.8107, 0.0662], ["Si", "1a", 0.5025, 0.9987, 0.7522], ["Si", "1a", 0.5033, 0.4998, 0.5024], ["Si", "1a", 0.5612, 0.1819, 0.9396], ["Si", "1a", 0.566, 0.6866, 0.1912], ["Si", "1a", 0.6273, 0.3732, 0.626], ["Si", "1a", 0.6268, 0.8721, 0.3786], ["Si", "1a", 0.6854, 0.0616, 0.0664], ["Si", "1a", 0.6932, 0.5614, 0.8108], ["Si", "1a", 0.7492, 0.2452, 0.2538], ["Si", "1a", 0.7527, 0.7488, 0.5031], ["Si", "1a", 0.8139, 0.937, 0.6888], ["Si", "1a", 0.8719, 0.123, 0.3798], ["Si", "1a", 0.8734, 0.6217, 0.1282], ["Si", "1a", 0.9395, 0.8102, 0.8105], ["Si", "1a", 0.9394, 0.3113, 0.5655]], "relaxed_in": "r²SCAN", "starting_structure": "a calculated one from the Open Quantum Materials Database", "slab": {"atoms": 192, "thickness_A": 19.0, "surface_cell": {"a": 13.43, "b": 16.9, "gamma": 66.6}}}, "ground_state": {"method": "r²SCAN", "program": "dft", "energy_above_hull_meV_per_atom": 5, "magnetic_order": "none"}, "notes_on_the_results": {"notes": ["The slab has no gap, because its faces have states of their own or charge passes between them. Moments or a larger reconstruction could open a gap and lower the energy.", "HSE06 was run on a mesh that is coarse for a slab with no gap, so its band edges are less sure.", "The remaining notes are on the crystal's structure and ground state.", "At its size, the gap in r²SCAN is typically 20 to 40% too narrow, by our tests, and can be under half the real one."]}, "run_times": {"this_property": ["The learned potential PET-OMat, first guess at the structure, which DFT may not use (32 atoms): 10 s on 4 vCPUs (Intel Xeon).", "The learned potential PET-OMat, screening and relaxations of candidate slabs, 5 runs: from 1.8 min (at most 128 atoms, 1 face) to 9.4 min (at most 128 atoms, 17 faces) on 16 vCPUs, summing to 17 min.", "r²SCAN single point, 21 runs: from 31 s (32 atoms, 66 k-points) to 11 min (192 atoms, 20 k-points, cell with vacuum) on 16 vCPUs (AMD EPYC), summing to 87 min.", "r²SCAN relaxation in a fixed cell, 9 runs (cell with vacuum): from 3.0 min (128 atoms, 4 k-points, 8 steps) to 11 min (192 atoms, 9 k-points, 6 steps) on 16 vCPUs (AMD EPYC), summing to 54 min.", "HSE06 single point with band energies (32 atoms, 18 k-points, bands at 5 k-points): 58 s on 32 vCPUs (AMD EPYC).", "r²SCAN single point with band energies, 2 runs (32 atoms, bands at 1 k-point): 15 s (24 k-points) and 23 s (40 k-points) on 16 vCPUs (AMD EPYC).", "HSE06 single point, 3 runs (128 atoms, 4 k-points, cell with vacuum): 96 min to 2.2 h each on 32 vCPUs (Intel Xeon), summing to 5.6 h.", "Together these used 222 vCPU-hours.", "These runs were for 3 cuts of its faces together."]}}